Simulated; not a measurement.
{"formula": "CeAuGe", "space_group": "P6_3mc", "property": "a calculation that gave no result", "of": {"calculation": "magnetocrystalline anisotropy", "settings": {"functional": "r2SCAN", "self-consistent": false}}, "method": {"name": "magnetocrystalline anisotropy, for the crystal as relaxed in r²SCAN", "program": "dft"}, "notes": ["The remaining notes are on the crystal's structure and ground state.", "r²SCAN leaves the 4f electron of trivalent Ce at the Fermi level, which can make an insulator a metal. A partly filled 4f shell has several states in r²SCAN, and a calculation can end in one that is up to 0.1 eV per atom above the lowest.", "r²SCAN can give a metal moments that are too large, or that the real one lacks, and can choose the wrong order."], "caution": "The crystal's structure or ground state is in some doubt; see the notes after the results.", "structure": {"cell": {"a": 4.47, "c": 8.046}, "sites": [["Ce", "2a", 0, 0, 0], ["Au", "2b", "1/3", "2/3", 0.2355], ["Ge", "2b", "1/3", "2/3", 0.7744]], "relaxed_in": "r²SCAN", "starting_structure": "a measured one from the Crystallography Open Database"}, "ground_state": {"method": "r²SCAN", "program": "dft", "energy_above_hull_meV_per_atom": 0, "magnetic_order": "antiferromagnetic", "kind_of_order_is_decided_in_this_method": false}, "notes_on_the_results": {"notes": ["The anisotropy is not settled, since the spins' response to spin–orbit coupling could not be solved.", "The remaining notes are on the crystal's structure and ground state.", "The magnetic order is undecided, since the states that were compared may fill their orbitals differently.", "Spin–orbit coupling takes the ground state's density of states at the Fermi level from 0.08 to 0.22 per eV per atom."]}, "run_times": {"this_calculation": ["r²SCAN single point with force-theorem magnetic anisotropy, stopped by an error (12 atoms, 180 k-points, spin-polarised): 2.8 min on 16 vCPUs (AMD EPYC)."]}}